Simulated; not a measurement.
{"formula": "Cd", "space_group": "P6_3/mmc", "property": "relaxed structure and ground state", "method": {"name": "r²SCAN+D3", "program": "dft", "in_general": "The crystal is relaxed with density functional theory in a plane-wave PAW code, using r²SCAN+D3, with spin. That is r²SCAN, a meta-GGA functional, with the D3(BJ) correction for dispersion forces. DFT starts from a learned potential's guess (PET-MAD or PET-OMat) where that lies near the starting structure, and from the starting structure too where the guess goes far. A few collinear magnetic orders are tried wherever a moment survives, and the relaxation keeps the starting symmetry unless such an order lowers it. All this is at 0 K, for perfectly ordered crystals, without zero-point energy, spin–orbit coupling or a Hubbard U. D3 adds an attraction between pairs of atoms, whose strength goes by their elements and their numbers of neighbours. It is used with Becke–Johnson damping and without its three-body term. D4 has one, but its pair terms differ too, since they depend on charges and have other fitted numbers. In the binding between layers, chains or molecules, that difference outweighed the triples in about half of 38 crystals that we compared. For some elements the pairs' strength can change abruptly with the number of neighbours, which put steps of up to 75 meV per atom in the energies of their measured crystals as we scaled the cells. Such steps turned up with Cr, Mn, Fe, Co, Ni, Ge, Mo, Tc, Ru, Pd, In, Sn, W, Re, Tl and Pb, though seldom with some of them."}, "values": {"volume_Å3_per_atom": 21.32, "density_g_per_cm3": 8.75, "formation_energy_eV_per_atom": 0.0, "band_gap_eV": 0.0, "magnetic_order": "none"}, "structure": {"cell": {"a": 2.948, "c": 5.666}, "sites": [["Cd", "2c", "1/3", "2/3", 0.25]], "relaxed_in": "r²SCAN+D3", "starting_structure": "a measured one from the Crystallography Open Database", "before_relaxation": {"space_group": "P6_3/mmc", "cell": {"a": 2.979, "c": 5.618}, "sites": [["Cd", "2c", "1/3", "2/3", 0.25]]}}, "measured": ["Measured at an unlisted temperature: a = 2.979 Å and c = 5.618 Å (Wyckoff, Crystal Structures, volume 1, 1963; COD 9008490). The relaxed volume is 1.2% smaller."], "notes_on_the_results": {"notes": ["Relaxed Cd: space group P6_3/mmc, 2 atoms in the primitive cell, 21.32 Å³ per atom, 8.75 g/cm³", "Neighbours: Cd has 12 Cd (6 at 2.95 and 6 at 3.30 Å) [anticuboctahedron].", "Formation energy: 0.000 eV per atom, from hcp Cd (space group P6_3/mmc).", "Magnetism: no moments. No lower state came from starting with parallel spins.", "Band gap (r²SCAN+D3): none, so it is a metal. The density of states at the Fermi level, averaged over about 0.1 eV, is 0.22 per eV per atom."]}, "run_times": {"this_calculation": ["r²SCAN+D3 single point, 3 runs (2 atoms): from 1 s (1,372 k-points, light settings) to 5 s (1,372 k-points, spin-polarised, light settings) on 4 vCPUs (AMD EPYC), summing to 8 s.", "r²SCAN+D3 relaxation, 2 runs (2 atoms): 18 s (2,601 k-points, 10 steps) and 58 s (6,348 k-points, 12 steps) on 4 vCPUs (AMD EPYC).", "r²SCAN+D3 single point with band energies (2 atoms, 1,183 k-points, bands at 372 k-points): 3 s on 4 vCPUs (AMD EPYC).", "s-dftd3, D3 dispersion energies at several volumes (2 atoms): 1 s on 4 vCPUs (AMD EPYC).", "Together these used 5.9 vCPU-minutes."]}}